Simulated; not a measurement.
{"formula": "CaSc2HfS6", "space_group": "R3", "property": "dielectric response", "method": {"name": "r²SCAN perturbation theory, at 0 K", "program": "dft", "known_error": "In our tests against measurements, in r²SCAN, electronic permittivities over 5, in transition metals' compounds, were typically 16% too high (12 crystals), and static ones under 20 in those compounds were 13% off (10, mostly measured at room temperature)."}, "notes": ["The indices and the reflectance, at normal incidence, hold well below the gap and above the vibrations, and the polarisability is by Clausius and Mossotti's relation. A single permittivity is a mean over directions, and the single index and the reflectance follow from the mean electronic permittivity. The principal indices are listed lowest first, and the birefringence is their spread.", "Tensors have x along a and y in the plane of a and b, and a Born tensor is that of the atom at its site's listed position, with a row for each direction of the field. An element's sites are numbered in the structure's order.", "The listed frequencies are harmonic, at Γ and transverse, with each degenerate set given once. Stability away from Γ wasn't calculated.", "The static permittivity is for a cell that keeps its shape, so it leaves out any part from a piezoelectric strain.", "The values leave out spin–orbit coupling.", "The remaining notes are on the crystal's structure and ground state.", "The gap in r²SCAN is typically 20 to 30% too narrow, by our tests."], "caution": "Some of these results are doubtful; see the notes after them.", "structure": {"cell": {"a": 6.575, "c": 17.836}, "sites": [["Ca", "3a", 0, 0, 0], ["Sc", "3a", 0, 0, 0.1994], ["Sc", "3a", 0, 0, 0.7048], ["Hf", "3a", 0, 0, 0.5121], ["S", "9b", 0.0023, 0.3217, 0.1106], ["S", "9b", 0.0606, 0.7066, 0.2738]], "relaxed_in": "r²SCAN", "starting_structure": "a calculated one from the Alexandria database"}, "values": {"static_permittivity": 19.7, "electronic_permittivity": 6.8, "ionic_permittivity": 12.9, "refractive_index": 2.61, "principal_refractive_indices": [2.6, 2.6, 2.621], "birefringence": 0.021, "reflectance_below_the_gap": 0.199, "electronic_polarisability_Å3_per_formula_unit": 35.0, "static_permittivity_tensor": [[19.1, 0, 0], [0, 19.1, 0], [0, 0, 21.0]], "electronic_permittivity_tensor": [[6.76, 0, 0], [0, 6.76, 0], [0, 0, 6.87]], "born_charges_e": [{"site": "Ca", "mean": 2.62, "tensor": [[2.64, 0.24, 0], [-0.24, 2.64, 0], [0, 0, 2.58]]}, {"site": "Sc1", "mean": 4.09, "tensor": [[4.55, -0.52, 0], [0.52, 4.55, 0], [0, 0, 3.17]]}, {"site": "Sc2", "mean": 4.44, "tensor": [[3.96, 0.07, 0], [-0.07, 3.96, 0], [0, 0, 5.39]]}, {"site": "Hf", "mean": 5.19, "tensor": [[5.36, 0.27, 0], [-0.27, 5.36, 0], [0, 0, 4.85]]}, {"site": "S1", "mean": -2.78, "tensor": [[-2.7, -0.23, -1.14], [-0.2, -3.07, -0.44], [-1.43, -0.6, -2.57]]}, {"site": "S2", "mean": -2.67, "tensor": [[-3.14, 0.55, -0.18], [0.55, -2.09, 0.59], [-0.22, 0.73, -2.76]]}], "infrared_active_frequencies_cm-1": [96, 112, 136, 138, 157, 167, 193, 199, 234, 239, 241, 267, 267, 285, 287, 318, 344, 355], "permittivity_that_each_adds": [0.18, 0.5, 0.6, 0.24, 1.23, 1.34, 1.83, 0.34, 0.44, 1.84, 1.2, 2.61, 0.0, 0.09, 0.33, 0.04, 0.06, 0.01], "other_optical_frequencies_cm-1": [], "highest_polar_longitudinal_frequency_cm-1": 389}, "ground_state": {"method": "r²SCAN", "program": "dft", "energy_above_hull_meV_per_atom": 53, "magnetic_order": "none"}, "notes_on_the_results": {"notes": ["The k-mesh may be coarse for the vibrations. It wasn't refined further, since a small error in their forces would change the static permittivity by under 4%.", "Of the 12.9 that the ions add to the mean permittivity, 2.61 comes from the vibration at 267 cm⁻¹ (kinetic energy 60% S and 35% Sc), 1.84 from that at 239 cm⁻¹ (54% S, 26% Sc and 19% Ca) and 1.83 from that at 193 cm⁻¹ (62% S and 28% Ca). The lowest vibration that adds 0.1 or more is at 96 cm⁻¹ (35% Hf, 24% S, 22% Sc and 19% Ca), and adds 0.18. The polar vibrations' mean frequency, weighted by what each adds and taken over inverse squares, is 188 cm⁻¹.", "The lowest optical vibration's kinetic energy is 35% Hf, 24% S, 22% Sc and 19% Ca, and the highest one's 98% S."]}, "run_times": {"this_property": ["r²SCAN DFPT Γ-point phonons, permittivity and Born charges with their ground state (10 atoms, 4×4×4 k-mesh, further k-points of its own for the field's response): 42 s on 16 vCPUs (Intel Xeon)."]}}